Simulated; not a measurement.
{"formula": "AgHgBr4", "space_group": "C2/m", "property": "magnetic ordering temperature, exchange couplings and magnons", "method": {"name": "r²SCAN linear response, with a classical Monte Carlo", "program": "The DFT code and UppASD 6.0.2"}, "notes": ["These values belong to the calculated collinear order, which may well not be the real one, and another order would have others.", "The spins are turned slightly, with all the electrons free to relax, and the energy is mapped on E = −Σ J e·e over pairs of unit vectors, so a positive J favours parallel spins.", "The Curie–Weiss temperature is much rougher than an ordering temperature, and can have the wrong sign where couplings compete.", "A coupling's neighbours are the number of such pairs that an atom of its first site has, on average.", "An element's sites are numbered as they come in the structure.", "The values leave out spin–orbit coupling.", "The remaining notes are on the crystal's structure and ground state.", "Without a U, r²SCAN+rVV10 can turn an insulating oxide or halide with moments into a metal.", "r²SCAN+rVV10 can give a metal moments that are too large, or that the real one lacks, and can choose the wrong order."], "caution": "Some of these results are doubtful; see the notes after them.", "structure": {"cell": {"a": 13.495, "b": 3.87, "c": 7.266, "beta": 115.74}, "sites": [["Ag", "2a", 0, 0, 0], ["Hg", "2d", 0, 0.5, 0.5], ["Br", "4i", 0.132, 0, 0.4668], ["Br", "4i", 0.373, 0, 0.0255]], "relaxed_in": "r²SCAN+rVV10", "starting_structure": "a calculated one from the Alexandria database"}, "values": {"neel_temperature_K": 45, "mean_field_temperature_K": 81, "curie_weiss_temperature_K": -25, "model_keeps_the_order": true, "magnon_bandwidth_meV": 98, "mean_spins_with_what_they_induce_μB": {"Ag": 0.76}, "chief_couplings": [{"pair": "Ag–Ag", "distance_Å": 3.87, "neighbours": 2, "spins": "parallel", "J_meV": 6.67}, {"pair": "Ag–Ag", "distance_Å": 7.02, "neighbours": 4, "spins": "opposed", "J_meV": -0.28}, {"pair": "Ag–Ag", "distance_Å": 7.74, "neighbours": 2, "spins": "parallel", "J_meV": -1.86}, {"pair": "Ag–Ag", "distance_Å": 8.23, "neighbours": 4, "spins": "parallel", "J_meV": 0.06}, {"pair": "Ag–Ag", "distance_Å": 8.9, "neighbours": 4, "spins": "opposed", "J_meV": -2.82}, {"pair": "Ag–Ag", "distance_Å": 11.61, "neighbours": 2, "spins": "parallel", "J_meV": -0.83}, {"pair": "Ag–Ag", "distance_Å": 11.8, "neighbours": 4, "spins": "opposed", "J_meV": -0.31}]}, "ground_state": {"method": "r²SCAN+rVV10", "program": "dft", "energy_above_hull_meV_per_atom": 32, "magnetic_order": "antiferromagnetic"}, "notes_on_the_results": {"notes": ["An oxide or a halide without a gap is often a false metal, whose couplings can be far from the real crystal's.", "In this calculation it is a metal. The moment on Br2 (0.26 μB) counts as induced, and not as a spin. Induced moments are by Hirshfeld's partitioning. Divalent silver is like divalent copper, for which KCuF₃ came out over four times too warm, and it has hardly been tested here.", "All of one atom's couplings add up to: Ag +21.0 meV. In such a sum each counts as positive where it favours this order. The model fades them out between 12 and 24 Å, and each sum is of the faded ones, though the chief couplings are given whole. In the model, parallel spins lie 14 meV per spin above this order, with the structure held.", "In the model this order is stable against every small turn, so no spiral, canting or other order lies lower. But the DFT code, with all the couplings that its k-mesh gives and none faded out, warned that the order is unstable. So it is doubtful that the order holds, though the model keeps it.", "In one direction its order has next to no stiffness, since its layers or chains are hardly coupled or since couplings cancel, and a lone layer or chain of such spins never quite orders. So the Monte Carlo's figure is only an estimate: the temperature at which the order spreads across the finite sample that was simulated, or across one of its layers. Whether and where the real crystal orders would depend on its anisotropy and on quantum fluctuations, which are left out.", "The magnons are from linear spin-wave theory without anisotropy, and long waves travel at 27 km/s in the fastest direction. The long waves' speed in the slowest direction couldn't be settled. But the long waves depend too much on distant couplings for that to be given as a value. The higher magnons would be broadened by the electrons' spin flips. The model holds these small moments at a fixed size, so its magnons may be far off.", "The response is on a k-mesh of 280 points, with a smearing of 0.1 eV.", "Moments this small change their size as they turn, which the model leaves out, so the temperatures may be wrong by a factor of two or more.", "A metal's distant couplings converge slowly. In our test on 142 metals of up to 16 atoms, by the force theorem, a k-mesh 1.5 times as fine, with the couplings faded out by 36 Å, changed the mean-field temperature by a median 1%. It changed those stiffnesses and magnon speeds that we would give as values by a median 3%, and one in ten by over 14%, and it reversed the order's stability against small turns in 9 of the metals."]}, "run_times": {"this_property": ["r²SCAN single point (12 atoms, 48 k-points, spin-polarised, light settings): 15 s on 4 vCPUs (Intel Xeon).", "r²SCAN single point with exchange couplings (12 atoms, 280 k-points, spin-polarised): 4.4 min on 16 vCPUs (Intel Xeon).", "UppASD, classical Heisenberg Monte Carlo temperature scan with the model's ground state and spin waves (2 spins and 326 couplings per cell, supercells of some thousands of spins): 2.7 min on 2 vCPUs (Intel Xeon).", "Together these used 77 vCPU-minutes."]}}